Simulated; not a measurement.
{"formula": "CaZnPI", "space_group": "R-3m", "property": "spin–orbit splittings at the band edges", "method": {"name": "r²SCAN with spin–orbit coupling", "program": "dft", "known_error": "In our tests on 11 semiconductors with no atom heavier than tellurium, r²SCAN's split-off energies were typically 5% under the measured ones (in Carrier and Wei, arXiv:cond-mat/0403409), while its gaps are usually too narrow, and its spin splittings have had only one test against measurement (Sakano et al., arXiv:1205.3005)."}, "notes": ["The bands, and so the gap, were made self-consistent with spin–orbit coupling, with no atom moved.", "The crystal has an inversion, which with time reversal keeps every level twofold, so no band's spins are split.", "Coordinates of k are in the reciprocal axes of the conventional cell.", "The remaining notes are on the crystal's structure and ground state.", "The gap in r²SCAN+rVV10 is typically 20 to 30% too narrow, by our tests."], "values": {"r²SCAN_gap_without_the_coupling_eV": 1.41, "r²SCAN_gap_with_the_coupling_eV": 1.33, "valence_top_at": "Γ", "conduction_bottom_at": "zone-boundary point k = (0, 0, 1.5)", "valence_split_off_energy_eV": 0.17, "valence_spin_splitting_meV": 0, "valence_spin_splitting_coefficient_α_eV_Å": 0, "conduction_spin_splitting_meV": 0, "conduction_spin_splitting_coefficient_α_eV_Å": 0}, "structure": {"cell": {"a": 4.109, "c": 42.222}, "sites": [["Ca", "6c", 0, 0, 0.0792], ["Zn", "6c", 0, 0, 0.3121], ["P", "6c", 0, 0, 0.371], ["I", "6c", 0, 0, 0.2083]], "relaxed_in": "r²SCAN+rVV10", "starting_structure": "a calculated one from the Alexandria database"}, "ground_state": {"method": "r²SCAN+rVV10", "program": "dft", "energy_above_hull_meV_per_atom": 38, "magnetic_order": "none"}, "notes_on_the_results": {"notes": ["Without the coupling, the valence edge at Γ has three levels within 214 meV. With it, the second pair of levels there lies 83 meV lower than the first, and the third 305 meV lower. That fits one threefold level which the crystal field has split, with a split-off energy of 170 meV, though the levels' orbitals weren't examined.", "Without the coupling, the conduction edge isn't a threefold level that lies clear of the other bands, so it gets no split-off energy."]}, "run_times": {"this_property": ["r²SCAN single point, 2 runs (8 atoms): 7 s (64 k-points) and 10 s (196 k-points) on 4 vCPUs (Intel Xeon).", "r²SCAN single point with band energies, 2 runs (8 atoms, 64 k-points): 8 s (bands at 8 k-points) and 14 s (bands at 41 k-points) on 4 vCPUs (Intel Xeon).", "r²SCAN+SOC single point with band energies (8 atoms, 64 k-points, with a search for the band edges over many further k-points): 8 s on 16 vCPUs (Intel Xeon).", "Together these used 4.7 vCPU-minutes."]}}